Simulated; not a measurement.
{"formula": "SrVSiO5", "space_group": "C2/c", "property": "dielectric response", "method": {"name": "r²SCAN+U (U = 1 eV on V) finite displacements for the vibrations and the Born charges, by forces and Berry phases, and HSE06 perturbation theory for the electronic permittivity, at 0 K, in its magnetic order", "program": "dft", "known_error": "In our tests of this method on magnetic insulators in which HSE06 gave a value, most of them with a U, the electronic permittivity was typically 5% from the measured one (12 crystals, whose mean errors reached 10%), and the static one typically 7% (15, many measured at room temperature, whose mean errors reached 21%)."}, "notes": ["Perturbation theory here doesn't take r²SCAN with spin, so the electronic permittivity is HSE06's, on the same structure.", "The indices and the reflectance, at normal incidence, hold well below the gap and above the vibrations, and the polarisability is by Clausius and Mossotti's relation. A single permittivity is a mean over directions, and the single index and the reflectance follow from the mean electronic permittivity. The principal indices are listed lowest first, and the birefringence is their spread.", "Tensors have x along a and y in the plane of a and b, and a Born tensor is that of the atom at its site's listed position, with a row for each direction of the field. An element's sites are numbered in the structure's order.", "The listed frequencies are harmonic, at Γ and transverse, with each degenerate set given once, and a negative one is imaginary. Stability away from Γ wasn't calculated.", "The remaining notes are on the crystal's structure and ground state.", "r²SCAN+U can choose the wrong magnetic order, or give one to a crystal that really has none.", "A U can give moments to a compound with one d electron that really has none, as it does the metal SrVO₃, and VO₂, whose ions really pair."], "caution": "Some of these results are doubtful; see the notes after them.", "values": {"static_permittivity": null, "electronic_permittivity": 4.17, "ionic_permittivity": null, "refractive_index": 2.04, "principal_refractive_indices": [1.911, 1.938, 2.261], "birefringence": 0.35, "reflectance_below_the_gap": 0.117, "electronic_polarisability_Å3_per_formula_unit": 11.7, "static_permittivity_tensor": null, "electronic_permittivity_tensor": [[3.86, 0, -0.51], [0, 3.75, 0], [-0.51, 0, 4.91]], "born_charges_e": [{"site": "Sr", "mean": 2.52, "tensor": [[2.62, 0, 0.12], [0, 2.67, 0], [0.16, 0, 2.27]]}, {"site": "V", "mean": 6.35, "tensor": [[5.26, -0.13, -2.3], [0.56, 4.47, 0.06], [-1.85, 1.76, 9.31]]}, {"site": "Si", "mean": 3.67, "tensor": [[3.41, 0, 0.94], [0, 4.24, 0], [-0.22, 0, 3.37]]}, {"site": "O1", "mean": -3.52, "tensor": [[-2.16, 0, 2.6], [0, -1.53, 0], [2.56, 0, -6.87]]}, {"site": "O2", "mean": -2.2, "tensor": [[-1.75, 0.18, 0.15], [0.19, -2.81, -0.64], [0.28, -0.66, -2.04]]}, {"site": "O3", "mean": -2.31, "tensor": [[-2.81, -0.79, -0.83], [-0.74, -2.11, -0.42], [-0.6, -0.47, -2.0]]}], "infrared_active_frequencies_cm-1": [-223, 99, 184, 184, 224, 226, 270, 283, 308, 323, 325, 356, 361, 426, 427, 465, 483, 521, 549, 585, 833, 850, 857, 870], "permittivity_that_each_adds": null, "other_optical_frequencies_cm-1": [69, 132, 153, 174, 250, 264, 302, 306, 323, 350, 375, 425, 465, 524, 535, 550, 727, 859, 867, 886, 957], "highest_polar_longitudinal_frequency_cm-1": 997}, "structure": {"cell": {"a": 6.655, "b": 8.904, "c": 6.986, "beta": 113.24}, "sites": [["Sr", "4e", 0, 0.3337, 0.25], ["V", "4a", 0, 0, 0], ["Si", "4e", 0, 0.6873, 0.25], ["O", "4e", 0, 0.0552, 0.25], ["O", "8f", 0.0948, 0.2073, 0.6118], ["O", "8f", 0.1893, 0.4249, 0.9057]], "relaxed_in": "r²SCAN+U (U = 1 eV on V)", "starting_structure": "a calculated one from the Alexandria database"}, "ground_state": {"method": "r²SCAN+U", "program": "dft", "energy_above_hull_meV_per_atom": 11, "magnetic_order": "antiferromagnetic"}, "notes_on_the_results": {"notes": ["The static permittivity is too unsure to count as a result. A vibration at Γ is imaginary, at 223i cm⁻¹, so in r²SCAN+U the crystal would distort, unless zero-point motion or heat holds it. The ions' response holds only at a minimum. Moving the atoms along the vibration at 223i cm⁻¹ would lower the space group to Cc. From the electrons and the real vibrations alone, the static permittivity would be 12.6 along b, and from 13.2 to 18.3 in the plane of a and c, with a mean of 14.7. That leaves out a polar vibration that came out imaginary or at zero, so a real crystal's value may be far higher for a field along that vibration's dipole.", "The lowest optical vibration's kinetic energy is 68% V and 28% O, and the highest one's 76% O and 24% Si.", "By site, the lowest vibration's kinetic energy is 68% V and 16% O1.", "Where the gap without exact exchange is narrow or closed, as it is here, HSE06's electronic permittivity can be far off.", "The structure's symmetry forbids piezoelectricity.", "For comparison, the crystal was relaxed again and calculated wholly in PBEsol, with a U of 2.4 eV on V. Its volume there is 0.5% smaller. Its gap on the k-mesh is then 0.84 eV. That gives a mean electronic permittivity of 5.06 and no firm static one, with the lowest vibration at 175i cm⁻¹. That relaxation, and any run in PBEsol with phonons or Berry phases, count in this record's times, but not in its values."]}, "run_times": {"this_property": ["r²SCAN+U finite-difference Γ-point phonons with their ground state (32 atoms, 60 k-points, spin-polarised): 24 min on 16 vCPUs (AMD EPYC).", "r²SCAN+U single point with Berry-phase polarisation, 25 runs (32 atoms, 180 k-points, spin-polarised): 58 s to 2.4 min each on 16 vCPUs (AMD EPYC), summing to 51 min.", "HSE06 single point (32 atoms, 24 k-points, spin-polarised): 8.1 min on 16 vCPUs (AMD EPYC).", "HSE06 DFPT permittivity and Born charges with their ground state (32 atoms, 24 k-points, further k-points of its own for the field's response, spin-polarised): 8.2 min on 32 vCPUs (AMD EPYC).", "PBEsol+U single point, 2 runs (32 atoms, 24 k-points, spin-polarised): 22 to 25 s each on 4 vCPUs (AMD EPYC).", "PBEsol+U single point, 2 runs (32 atoms, spin-polarised): 26 s (120 k-points) and 33 s (128 k-points) on 16 vCPUs (AMD EPYC).", "PBEsol+U search for the lowest filling of the orbitals (32 atoms, 8 k-points, spin-polarised, light settings): 2.8 min on 4 vCPUs (AMD EPYC).", "PBEsol+U relaxation (32 atoms, 48 k-points, spin-polarised, 5 steps): 22 s on 16 vCPUs (AMD EPYC).", "PBEsol+U single point with band energies, 3 runs (32 atoms, 120 k-points, spin-polarised): from 25 s (bands at 11 k-points) to 57 s (bands at 136 k-points) on 16 vCPUs (AMD EPYC), summing to 1.8 min.", "PBEsol+U DFPT Γ-point phonons, permittivity and Born charges with their ground state (32 atoms, 60 k-points, further k-points of its own for the field's response, spin-polarised): 5.6 min on 16 vCPUs (AMD EPYC).", "Together these used 29 vCPU-hours."]}}